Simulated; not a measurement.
{"formula": "CaCo2Ga", "space_group": "R-3m", "property": "electric field gradients and quadrupole couplings", "method": {"name": "r²SCAN", "program": "dft", "known_error": "In our tests on 74 crystals, none a known magnet or with a U, 83 quadrupole couplings lay typically 10% from the measured ones, but small ones can be far off, and in four salts with nearly degenerate d orbitals Fe's Mössbauer splittings were mostly 1.6 to 3 times too large."}, "notes": ["The gradients are for atoms at rest. Vzz is the tensor's principal value of largest size. A coupling is the size of eQVzz/h, for the isotope's tabulated quadrupole moment Q (Stone, IAEA, INDC(NDS)-0833, 2021).", "The gradients are those of the magnetic state, whose order, uneven filling of the orbitals or slight distortion can give a site a gradient or an asymmetry that the structure's symmetry forbids. Where it makes a site's atoms differ, the largest is given. An NQR line leaves out the hyperfine field of that order, which would split it.", "The remaining notes are on the crystal's structure and ground state.", "r²SCAN puts the magnetic metals Cr, Fe and Co too low in energy beside many of their compounds, so one that has been made can seem unstable, most of all where that element is among its competing phases.", "r²SCAN can give a metal moments that are too large, or that the real one lacks, and can choose the wrong order."], "caution": "Some of these results are doubtful; see the notes after them.", "values": {"sites": {"Ca": {"Vzz_1e21_V_per_m2": -4.98, "asymmetry": 0.0, "isotope": "43Ca", "quadrupole_coupling_size_MHz": 4.91, "highest_NQR_line_MHz": 1.05}, "Co": {"Vzz_1e21_V_per_m2": 2.13, "asymmetry": 0.0, "isotope": "59Co", "quadrupole_coupling_size_MHz": 21.6, "highest_NQR_line_MHz": 4.64}, "Ga": {"Vzz_1e21_V_per_m2": 15.2, "asymmetry": 0.0, "Vzz_axis": "along c", "isotope": "69Ga", "quadrupole_coupling_size_MHz": 62.8, "highest_NQR_line_MHz": 31.4}}}, "structure": {"cell": {"a": 4.132, "c": 15.286}, "sites": [["Ca", "3a", 0, 0, 0], ["Co", "6c", 0, 0, 0.1794], ["Ga", "3b", 0, 0, 0.5]], "relaxed_in": "r²SCAN", "starting_structure": "a calculated one from the Alexandria database"}, "ground_state": {"method": "r²SCAN", "program": "dft", "energy_above_hull_meV_per_atom": 101, "magnetic_order": "antiferromagnetic", "kind_of_order_is_decided_in_this_method": false}, "notes_on_the_results": {"notes": ["By Löwdin's projections, Ga's p orbital along the axis of Vzz holds 0.92 electrons, and the two across it 1.01 each on average. These counts move charge from anions to cations, so they compare only between sites with like neighbours, and to about 0.03 electron. In our tests an imbalance of under 0.2 electron followed the gradient poorly.", "At Ca and Co, a coarser mesh of k-points may change the gradient by up to a quarter, or by 0.04 × 10²¹ V/m² where it is small.", "The remaining notes are on the crystal's structure and ground state.", "The magnetic order is undecided, since the lowest states are too close to rank with confidence."]}, "run_times": {"this_property": ["r²SCAN single point with electric field gradients, 2 runs (8 atoms, spin-polarised): 17 s (1,600 k-points) and 23 s (3,267 k-points) on 16 vCPUs (AMD EPYC).", "r²SCAN single point (8 atoms, 1,728 k-points, spin-polarised): 28 s on 16 vCPUs (AMD EPYC).", "Together these used 18 vCPU-minutes."]}}